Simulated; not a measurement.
{"formula": "Ca6SeS5", "space_group": "C2/m", "property": "phonon spectrum", "method": {"name": "harmonic phonons by finite displacements in r²SCAN", "program": "The DFT code for the forces and phonopy 4.13 for the interpolation, with our own scripts for the force constants and sums", "known_error": "In our tests of r²SCAN on insulators without moments, the highest optical frequency at Γ, without any longitudinal shift, was typically 1.3% from the measured one (91 crystals) and the entropy at 298 K 1.2% (62), with nine in ten within about 6 and 4%, but one soft polar mode was 30% too low."}, "notes": ["The force constants are from frozen waves at 6 distinct wavevectors, on a superlattice that is at least 14 Å across.", "The LO–TO splitting is from Born charges and ε∞ found by perturbation theory with r²SCAN.", "The optical frequencies at Γ are without the shift of the longitudinal modes.", "The sums over the modes are given whether or not the crystal survives to each temperature, and leave out anharmonicity and thermal expansion.", "An instability between the calculated wavevectors could be missed, as could a weak one to a uniform strain.", "The Debye temperature is that of a Debye spectrum with the same mean frequency, and can lie far from the usual one, which rests on the sound waves.", "The dispersion's lines are in the reciprocal axes of the conventional cell, and run from Γ up to the wave that doubles the primitive cell. A point with * is interpolated, which is least sure for the lowest branches, and can make a real mode imaginary. At ζ = 0 the longitudinal modes have their shift for that direction.", "Wavevectors q are in the reciprocal axes of the conventional cell. After ≡ comes the shortest equivalent one.", "The remaining notes are on the crystal's structure and ground state.", "The gap in r²SCAN is typically 20 to 30% too narrow, by our tests."], "structure": {"cell": {"a": 7.027, "b": 12.169, "c": 7.025, "beta": 109.48}, "sites": [["Ca", "4i", 0.2548, 0, 0.7464], ["Ca", "8j", 0.2461, 0.3303, 0.7476], ["Se", "2a", 0, 0, 0], ["S", "2d", 0, 0.5, 0.5], ["S", "4g", 0, 0.3334, 0], ["S", "4h", 0, 0.166, 0.5]], "relaxed_in": "r²SCAN", "starting_structure": "a calculated one from the Alexandria database"}, "values": {"has_imaginary_modes": false, "highest_frequency_cm-1": 339, "optical_frequencies_at_gamma_cm-1": [129, 136, 138, 153, 155, 155, 160, 165, 166, 168, 171, 180, 189, 198, 200, 208, 211, 213, 214, 217, 222, 222, 223, 231, 233, 235, 237, 241, 245, 248, 251, 265, 276], "highest_longitudinal_frequency_at_gamma_cm-1": 339, "frequencies_at_zone_boundary_cm-1": {"q = (1, 0, 0) ≡ (0, 1, 0)": [86, 96, 103, 110, 116, 118, 142, 147, 155, 159, 159, 160, 160, 165, 168, 182, 186, 195, 200, 203, 208, 214, 217, 224, 227, 228, 231, 234, 236, 237, 249, 251, 265, 275, 298, 319], "q = (1/2, 1/2, 0)": [89, 99, 104, 115, 115, 134, 140, 148, 149, 153, 160, 161, 169, 172, 173, 182, 196, 200, 201, 208, 209, 219, 220, 222, 224, 228, 230, 231, 234, 240, 243, 252, 253, 264, 296, 313], "q = (0, 0, 1/2)": [92, 92, 102, 102, 121, 140, 142, 155, 155, 155, 157, 160, 162, 167, 179, 189, 195, 205, 206, 211, 212, 212, 217, 217, 224, 224, 231, 232, 235, 237, 241, 247, 248, 253, 316, 330], "q = (1/2, 1/2, 1/2)": [94, 103, 105, 106, 120, 120, 127, 133, 141, 150, 160, 164, 164, 172, 179, 187, 189, 190, 200, 203, 210, 216, 220, 224, 226, 227, 228, 229, 237, 243, 253, 261, 266, 275, 287, 297], "q = (1, 0, 1/2) ≡ (0, 1, 1/2)": [102, 102, 112, 116, 119, 128, 131, 132, 137, 140, 151, 164, 170, 186, 186, 196, 200, 202, 202, 204, 211, 213, 214, 220, 224, 225, 227, 229, 232, 236, 251, 263, 263, 275, 280, 284]}, "dispersion_cm-1": {"(ζ, 0, 0)": {"ζ = 0": [0, 0, 0, 130, 137, 138, 153, 155, 155, 160, 165, 166, 168, 171, 180, 189, 199, 200, 208, 211, 213, 214, 217, 222, 222, 231, 233, 235, 237, 241, 243, 248, 251, 265, 276, 338], "ζ = 1/2*": [95, 96, 106, 111, 122, 128, 136, 139, 150, 154, 156, 157, 163, 181, 187, 187, 200, 202, 205, 205, 213, 214, 215, 218, 223, 225, 230, 230, 237, 241, 242, 245, 258, 273, 278, 322], "ζ = 1": [86, 96, 103, 110, 116, 118, 142, 147, 155, 159, 159, 160, 160, 165, 168, 182, 186, 195, 200, 203, 208, 214, 217, 224, 227, 228, 231, 234, 236, 237, 249, 251, 265, 275, 298, 319]}, "(0, ζ, 0)": {"ζ = 0": [0, 0, 0, 129, 136, 139, 153, 155, 155, 160, 165, 166, 168, 172, 180, 189, 198, 200, 208, 211, 214, 214, 217, 222, 223, 231, 233, 235, 237, 237, 245, 248, 251, 265, 276, 339], "ζ = 1/2*": [47, 59, 82, 121, 123, 134, 145, 153, 154, 158, 160, 162, 163, 168, 183, 184, 189, 195, 195, 207, 210, 214, 220, 223, 224, 232, 235, 236, 237, 245, 254, 257, 262, 264, 270, 332], "ζ = 1": [86, 96, 103, 110, 116, 118, 142, 147, 155, 159, 159, 160, 160, 165, 168, 182, 186, 195, 200, 203, 208, 214, 217, 224, 227, 228, 231, 234, 236, 237, 249, 251, 265, 275, 298, 319]}, "(0, 0, ζ)": {"ζ = 0": [0, 0, 0, 131, 136, 138, 153, 155, 155, 160, 165, 166, 168, 171, 180, 189, 198, 200, 208, 211, 213, 214, 217, 222, 222, 231, 233, 235, 237, 241, 245, 248, 251, 263, 276, 339], "ζ = 1/4*": [50, 51, 76, 130, 131, 133, 144, 145, 157, 158, 161, 161, 164, 182, 185, 188, 201, 204, 207, 211, 213, 216, 216, 217, 223, 224, 231, 232, 233, 237, 245, 247, 248, 253, 301, 336], "ζ = 1/2": [92, 92, 102, 102, 121, 140, 142, 155, 155, 155, 157, 160, 162, 167, 179, 189, 195, 205, 206, 211, 212, 212, 217, 217, 224, 224, 231, 232, 235, 237, 241, 247, 248, 253, 316, 330]}}, "density_of_states": {"bin_width_cm-1": 20, "percent_of_modes": [0, 0, 1, 1, 3, 6, 8, 12, 8, 10, 13, 19, 9, 4, 3, 2, 1]}, "mean_frequency_cm-1": 192, "mean_frequency_by_element_cm-1": {"Ca": 184, "Se": 139, "S": 212}, "debye_temperature_of_the_mean_frequency_K": 369, "widest_gap_cm-1": 0, "zero_point_energy_meV_per_atom": 35.8, "vibrational_free_energy_meV_per_atom": {"50 K": 36, "100 K": 33, "200 K": 18, "298 K": -7, "600 K": -127, "1000 K": -345}, "vibrational_entropy_J_per_K_mol_atoms": {"50 K": 1.6, "100 K": 7.7, "200 K": 20.2, "298 K": 29.0, "600 K": 45.8, "1000 K": 58.4}, "isochoric_heat_capacity_J_per_K_mol_atoms": {"50 K": 4.4, "100 K": 13.8, "200 K": 21.1, "298 K": 23.1, "600 K": 24.5, "1000 K": 24.8}, "isochoric_specific_heat_at_298_K_J_per_g_K": 0.578, "mean_on_site_force_constant_N_per_m": {"Ca": 87, "Se": 100, "S": 90}, "rms_displacement_along_one_axis_at_298_K_Å": {"Ca": 0.09, "Se": 0.085, "S": 0.087}, "rms_displacement_along_one_axis_at_0_K_Å": {"Ca": 0.051, "Se": 0.042, "S": 0.052}, "rms_displacement_by_axis_at_298_K_Å": {"Ca": {"a": 0.09, "b": 0.09, "c": 0.09}, "Se": {"a": 0.085, "b": 0.085, "c": 0.085}, "S": {"a": 0.087, "b": 0.087, "c": 0.088}}}, "ground_state": {"method": "r²SCAN", "program": "dft", "energy_above_hull_meV_per_atom": 5, "magnetic_order": "none"}, "notes_on_the_results": {"notes": ["The zone's boundary is listed only where a wave doubles the cell. The softest mode there has 42% of its kinetic energy on Se, 40% on Ca and 17% on S. Se moves furthest.", "The spectrum has no gap wider than 6 cm⁻¹."]}, "run_times": {"this_property": ["r²SCAN single point, 27 runs (12 atoms, 4×4×4 k-mesh): 21 to 26 s each on 4 vCPUs (AMD EPYC), summing to 11 min.", "r²SCAN single point, 72 runs (24 atoms, 32 k-points): 7 to 19 s each on 16 vCPUs (AMD EPYC), summing to 17 min.", "r²SCAN DFPT permittivity and Born charges with their ground state (12 atoms, 36 k-points, further k-points of its own for the field's response): 21 s on 16 vCPUs (AMD EPYC).", "phonopy, phonon spectrum and thermal properties from given force constants (12 atoms): 3 s on 4 vCPUs (AMD EPYC).", "phonopy, phonon density of states from given force constants (12 atoms): 3 s on 4 vCPUs (AMD EPYC).", "phonopy, phonon dispersion from given force constants (12 atoms): 2 s on 4 vCPUs (AMD EPYC).", "Together these used 5.3 vCPU-hours."]}}